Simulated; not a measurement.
{"formula": "Ca(PF6)F", "space_group": "P-1", "property": "band gap under pressure", "method": {"name": "r²SCAN, from cells of slightly less and more volume with the shape and atoms relaxed, at 0 K", "program": "dft", "known_error": "In our tests of r²SCAN on nine mostly stiff crystals without moments, the gap's dE/d ln V was on average 1.0 eV from the measured one and its dE/dP 7 meV per GPa, though a soft crystal's error per GPa can be many times that."}, "notes": ["The remaining notes are on the crystal's structure and ground state.", "The gap of a halide in r²SCAN is typically 25 to 35% too narrow, by our tests."], "structure": {"cell": {"a": 4.449, "b": 7.227, "c": 6.987, "alpha": 75.19, "beta": 85.89, "gamma": 77.79}, "sites": [["Ca", "2i", 0.2188, 0.161, 0.3294], ["P", "2i", 0.3238, 0.3138, 0.8095], ["F", "2i", 0.0755, 0.1964, 0.9332], ["F", "2i", 0.0863, 0.5197, 0.8053], ["F", "2i", 0.1819, 0.3076, 0.6035], ["F", "2i", 0.267, 0.9003, 0.5957], ["F", "2i", 0.4296, 0.5692, 0.3066], ["F", "2i", 0.4404, 0.8918, 0.1903], ["F", "2i", 0.458, 0.3138, 0.0201]], "relaxed_in": "r²SCAN", "starting_structure": "a guess, made by putting other elements into another crystal's structure, and relaxing or resizing it with learned potentials"}, "values": {"gap_slope_with_pressure_meV_per_GPa": 72.8, "gap_slope_with_log_volume_eV": -3.01, "least_direct_gap_slope_with_log_volume_eV": -3.03, "hydrostatic_bulk_modulus_GPa": 41.4}, "ground_state": {"method": "r²SCAN", "program": "dft", "energy_above_hull_meV_per_atom": 0, "band_gap_eV": 8.35, "magnetic_order": "none"}, "notes_on_the_results": {"notes": ["With 2% less and more volume (steps of 0.02 in ln V), and the shape and atoms relaxed, the pressure changes by +0.88 and −0.78 GPa, which is a bulk modulus of 41.4 GPa. Each 1% of volume changes a by 0.33%, b by 0.65% and c by 0.20%, and the angles too.", "The r²SCAN gap changes by +60 meV when squeezed and by −60 meV when stretched, so dE/d ln V is −3.01 eV and dE/dP is 72.8 meV per GPa.", "The gap stays direct, so the least direct gap has nearly the same slope."]}, "run_times": {"this_property": ["r²SCAN relaxation in a fixed cell, 11 runs (18 atoms, 210 k-points): from 21 s (3 steps) to 55 s (5 steps) on 16 vCPUs, summing to 5.7 min.", "r²SCAN single point with band energies, 3 runs (18 atoms, 45 k-points): from 7 s (bands at 85 k-points) to 10 s (bands at 79 k-points) on 16 vCPUs (AMD EPYC), summing to 26 s.", "Together these used 98 vCPU-minutes."]}}